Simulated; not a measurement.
{"formula": "Sc4Bi3Te", "space_group": "Cmmm", "property": "Bader charges", "method": {"name": "r²SCAN+rVV10, with Bader's analysis of the density", "program": "our DFT code", "known_error": "In our tests on over 100 crystals, our DFT code's and VASP's mean charges of an element differed by 0.01 e in the median, and by about 0.3 e at most, in perchlorates, where our DFT code's match a calculation with all the electrons."}, "notes": ["A Bader charge is not an oxidation state: in a salt it's usually smaller, and in an alloy it also counts how the atoms share the space.", "Our own script averages the atoms' charges, and gives any maximum of the density on a bond between two like atoms of a non-metal or metalloid to those atoms.", "Electrons between the atoms, as in an electride, count as an atom's unless the density has a maximum there.", "The values leave out spin–orbit coupling."], "values": {"mean_charges_e": {"Sc": 1.55, "Bi": -1.59, "Te": -1.42}, "mean_basin_volumes_Å3": {"Sc": 12.7, "Bi": 40.4, "Te": 39.1}}, "structure": {"cell": {"a": 8.417, "b": 11.905, "c": 4.209}, "sites": [["Sc", "4g", 0.2523, 0, 0], ["Sc", "4j", 0, 0.2509, 0.5], ["Bi", "2c", 0.5, 0, 0.5], ["Bi", "4e", 0.25, 0.25, 0], ["Te", "2d", 0, 0, 0.5]], "relaxed_in": "r²SCAN+rVV10", "starting_structure": "a calculated one from the Alexandria database"}, "ground_state": {"method": "r²SCAN+rVV10", "program": "our DFT code", "energy_above_hull_meV_per_atom": 13, "magnetic_order": "none"}, "run_times": {"this_property": ["Our DFT code, r²SCAN+rVV10 single point with Bader charges (8 atoms, 432 k-points): 8 s on 16 vCPUs (AMD EPYC)."]}}